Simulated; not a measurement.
{"formula": "Co5Ni2Ga", "space_group": "Amm2", "property": "magnetic ground state among collinear orders", "method": {"name": "r²SCAN", "program": "dft", "known_error": "On metals of V to Ni other than oxides and halides in our tests, it told rightly whether a magnet has a net moment or is an antiferromagnet in 82 of 96, made strong magnets' net moments 14% too large on average, and gave moments to 13 of 22 that have no magnetic order. Its competing phases and elements may have used any of our builds. Put on one zero, their energies agreed within 0.13 meV per atom in nine of ten, but about one magnetic run in fifty ended in another state."}, "notes": ["The moments are spins alone, and a site's is that within a sphere whose radius is about 0.4 of its atom's shortest bond.", "A label such as Co1 counts that element's sites, in the structure's order.", "Moments that are too large can reverse the polarisation's sign, as they do in iron.", "r²SCAN puts the magnetic metals Cr, Fe and Co too low in energy beside many of their compounds, so one that has been made can seem unstable, most of all where that element is among its competing phases.", "In our tests r²SCAN made most magnetic metals' net moments too large, a few by over half. A weak moment can be several times too large, and even a large one may not be real."], "caution": "Some of these results are doubtful; see the notes after them.", "structure": {"cell": {"a": 4.059, "b": 4.92, "c": 8.793}, "sites": [["Co", "2a", 0, 0, 0], ["Co", "4d", 0, 0.2499, 0.2535], ["Co", "4e", 0.5, 0.2454, 0.9059], ["Ni", "2a", 0, 0, 0.4978], ["Ni", "2b", 0.5, 0, 0.1592], ["Ga", "2b", 0.5, 0, 0.652]], "relaxed_in": "r²SCAN", "starting_structure": "a calculated one from the Open Quantum Materials Database"}, "values": {"magnetic_order": "ferromagnetic", "kind_of_order_is_decided_in_this_method": true, "net_moment_μB_per_formula_unit": 9.7, "magnetisation_T": 1.29, "site_moments_μB": {"Co1": 2.01, "Co2": 1.88, "Co3": 1.85, "Ni1": 0.52, "Ni2": 0.49, "Ga": -0.05}, "spin_polarisation_at_fermi_level_percent": -66, "list_of_orders": [{"order": "parallel spins", "energy_meV_per_magnetic_atom": 0}, {"order": "spins opposed in none of the Co3–Co3 pairs at 2.41 Å, none of the Co2–Co3 pairs at 2.43 Å, none of the Co1–Co2 pairs at 2.49 Å and all at 2.55 Å", "energy_meV_per_magnetic_atom": 80}, {"order": "spins opposed in none of the Co3–Co3 pairs at 2.41 Å, half of the Co2–Co3 pairs at 2.43 Å, none of the Co1–Co2 pairs at 2.49 Å and none at 2.55 Å", "energy_meV_per_magnetic_atom": 139}, {"order": "spins opposed in all of the Co3–Co3 pairs at 2.41 Å, half of the Co2–Co3 pairs at 2.43 Å, none of the Co1–Co2 pairs at 2.49 Å and none at 2.55 Å", "energy_meV_per_magnetic_atom": 185}]}, "ground_state": {"method": "r²SCAN", "program": "dft", "energy_above_hull_meV_per_atom": 84}, "notes_on_the_results": {"notes": ["By their coarse meshes of k-points, the list's energies can be several meV off.", "The polarisation is averaged over about 0.1 eV, and is negative since it favours the minority spin.", "This is the lowest state found from 20 collinear starts. The list's distances and energies, per magnetic atom, are from rougher runs with fewer k-points, on the structure relaxed from parallel spins. With the two compared states relaxed and with the full k-points, the best other state lies 70 meV per magnetic atom higher. The list leaves out further states, from +144 up. The atoms that count as magnetic here are all of the Co and half of the Ni."]}}